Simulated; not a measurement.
{"formula": "Bi5Ge2O12", "space_group": "C2/m", "property": "Bader charges", "method": {"name": "r²SCAN, with Bader's analysis of the density", "program": "our DFT code", "known_error": "In our tests on over 100 crystals, our DFT code's and VASP's mean charges of an element differed by 0.01 e in the median, and by about 0.3 e at most, in perchlorates, where our DFT code's match a calculation with all the electrons."}, "notes": ["Sites are numbered by element in the order of the structure's list, and are given only where an element's atoms differ by 0.05 e or more.", "A Bader charge is not an oxidation state: in a salt it's usually smaller, and in an alloy it also counts how the atoms share the space.", "Our own script averages the atoms' charges, and gives any maximum of the density on a bond between two like atoms of a non-metal or metalloid to those atoms.", "Electrons between the atoms, as in an electride, count as an atom's unless the density has a maximum there.", "The values leave out spin–orbit coupling.", "The remaining notes are on the crystal's structure and ground state.", "Without a U, r²SCAN can turn an insulating oxide or halide with moments into a metal.", "r²SCAN can give a metal moments that are too large, or that the real one lacks, and can choose the wrong order."], "caution": "The crystal's structure or ground state is in some doubt; see the notes after the results.", "structure": {"cell": {"a": 12.451, "b": 5.974, "c": 7.322, "beta": 103.92}, "sites": [["Bi", "2a", 0, 0, 0], ["Bi", "4i", 0.3197, 0, 0.1422], ["Bi", "4i", 0.3047, 0, 0.6561], ["Ge", "4h", 0, 0.2381, 0.5], ["O", "4i", -0.0049, 0, 0.3249], ["O", "4i", 0.5003, 0, 0.6759], ["O", "8j", 0.1392, 0.246, 0.0543], ["O", "8j", 0.1526, 0.2619, 0.5552]], "relaxed_in": "r²SCAN", "starting_structure": "a calculated one from the Alexandria database"}, "values": {"mean_charges_e": {"Bi": 2.02, "Ge": 2.49, "O": -1.26}, "charges_of_unlike_sites_e": {"Bi1": 2.2, "Bi2": 1.95, "Bi3": 2.0, "O1": -1.29, "O2": -1.28, "O3": -1.22, "O4": -1.27}, "mean_basin_volumes_Å3": {"Bi": 17.6, "Ge": 6.4, "O": 13.6}}, "ground_state": {"method": "r²SCAN", "program": "our DFT code", "energy_above_hull_meV_per_atom": 87, "magnetic_order": "ferromagnetic", "kind_of_order_is_decided_in_this_method": false}, "notes_on_the_results": {"notes": ["The remaining notes are on the crystal's structure and ground state.", "The magnetic order is undecided, since no order with opposed spins was tried."]}, "run_times": {"this_property": ["Our DFT code, r²SCAN single point with Bader charges (19 atoms, 384 k-points, spin-polarised): 77 s on 16 vCPUs (AMD EPYC)."]}}